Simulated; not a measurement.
{"formula": "AgMg2InSe4", "space_group": "Cm", "property": "point defect", "of": {"defect": "Mg on Ag's site"}, "method": {"name": "r²SCAN+rVV10 supercell at one k-point, searched from several starting structures in PBEsol, corrected for its size, and set against HSE06's band edges", "program": "VASP 6.6.1, with our DFT code for the band edges and the permittivity, and pydefect 0.10.1 for the correction"}, "notes": ["Charges from +1 to −1 were calculated, in a supercell of 48 atoms whose images lie 10.1 Å apart. There, at one mean-value k-point, away from Γ, VASP relaxed ten defect structures with PBEsol, and then, with r²SCAN+rVV10, the best at each charge that the defect held. A relaxation stops, often at its first step in the second functional, once it is predicted to gain under 4 meV more in the first or 8 meV in the second, and that gain is counted. One that runs out of steps may have up to 50 meV left. The size correction (after Kumagai and Oba) uses a static permittivity of 8.3 to 9.8 by axis.", "Only the nearest neighbours are listed, so longer bonds may be left out.", "The remaining notes are on the crystal's structure and ground state.", "r²SCAN+rVV10 puts Cu's and Ag's filled d levels too high, so such a compound's gap is typically 0.6 to 1.1 eV too narrow, and can close."], "caution": "Some of these results are doubtful; see the notes after them.", "values": {"stable_charges": null, "transition_levels": null, "formation_energy_with_fermi_level_at_valence_band_top_eV": null, "formation_energy_with_fermi_level_in_mid_gap_eV": null}, "structure": {"cell": {"a": 15.444, "b": 4.238, "c": 7.34, "beta": 117.11}, "sites": [["Ag", "2a", 0, 0, 0], ["Mg", "2a", 0.2277, 0, 0.5757], ["Mg", "2a", 0.7388, 0, 0.0929], ["In", "2a", 0.4761, 0, 0.52], ["Se", "2a", 0.1876, 0, 0.2022], ["Se", "2a", 0.413, 0, 0.7843], ["Se", "2a", 0.6687, 0, 0.6945], ["Se", "2a", 0.9296, 0, 0.2799]], "relaxed_in": "r²SCAN+rVV10", "starting_structure": "a calculated one, made by putting other elements into a structure from the Materials Project or the Crystallography Open Database and relaxing it with the learned potential PET-OMat"}, "ground_state": {"method": "r²SCAN+rVV10", "program": "our DFT code", "energy_above_hull_meV_per_atom": 36, "magnetic_order": "none"}, "notes_on_the_results": {"notes": ["The band edges are HSE06's, by our DFT code, 1.2 eV apart. Aligned by the mean electrostatic potential, HSE06's valence-band top lies 0.41 eV below r²SCAN+rVV10's, and its conduction-band bottom 0.19 eV above r²SCAN+rVV10's, whose gap is 0.57 eV with the supercell's settings. Unless it is said below, a deep level stays put while those edges move, so its depth changes by that edge's shift.", "The defect's levels aren't settled, since at a charge of −1 the whole cell rearranged. Started from the same rearrangement, the perfect supercell gains nothing that matters in PBEsol, so the rearrangement is the defect's own, and reaches too far for this cell.", "The study goes on without counting those runs of the defect, so none of the numbers below is settled. That leaves no calculated state at a charge of −1, though one there may be stable. It may lie far lower, so any formation energy below may be far too high, and any charge beyond those that were calculated is a guess. As the Fermi level rises through the gap, the defect's charge goes from +1 to 0. (+1/0) is shallow: no deeper state of its electron was found, and a hydrogen-like model with a calculated band mass of 0.16 free-electron masses binds it by roughly 0.027 eV.", "At a charge of +1, it has 4 Se at 2.54 to 2.61 Å, where Ag had 4 Se at 2.58 to 2.73 Å.", "Formation energy, not settled: −0.13 eV with the Fermi level in mid-gap (−0.71 eV at the valence-band top and 0.43 eV at the conduction-band bottom), under the conditions of growth that favour the defect most, with chemical potentials, counted from the elements at 0 K, of −2.41 eV for Mg and 0.00 eV for Ag, in equilibrium with elemental Ag, solid AgInSe₂ from the Materials Project and solid MgIn₂Se₄ from the Materials Project. Under the conditions that favour it least, it costs 0.32 eV more. Where the energy is below zero, the defect would form until it had moved the Fermi level. These energies put the crystal 36 meV per atom above its competing phases of other formulas, so it is taken as level with them, which narrows the chemical potentials' range or fixes them.", "At a charge of −1 at least one starting structure didn't settle, or rearranged the whole cell, and is left out. At a charge of −1 the extra electrons spread widely from each of the search's usual starting structures that settled in PBEsol, whose conduction band lies too low. So four distorted starting structures were relaxed again at a k-point where that band lies 0.41 eV higher. The lowest structure that kept those electrons localised is the best at that charge back at the usual k-point, but its distortion reaches too far for this cell. A DX centre isn't ruled out.", "These further numbers aren't settled. A state at a charge of −1 isn't counted, since the whole cell rearranged. If it is counted, then by r²SCAN+rVV10's own states, at +1 and −1, the uncounted state at a charge of −1 misses being stable by 0.70 eV."], "on_the_method": {"known_error": "This sort of defect wasn't checked systematically, but donors' levels deeper than 0.1 eV were 0.4 eV from measured ones on average, and anion vacancies' 0.6 eV; formation energies were 0.5 eV off for Schottky and Frenkel pairs, nearly all in halides, and a like calculation of neutral oxygen vacancies was 0.8 eV off."}}, "run_times": {"this_property": ["Our DFT code, r²SCAN single point, 2 runs (8 atoms): 10 s (48 k-points) and 22 s (200 k-points) on 4 vCPUs (AMD EPYC).", "Our DFT code, r²SCAN single point with band energies (8 atoms, 120 k-points, bands at 146 k-points): 12 s on 16 vCPUs (AMD EPYC).", "Our DFT code, r²SCAN single point with band energies (8 atoms, 120 k-points, bands at 21 k-points): 20 s on 4 vCPUs (AMD EPYC).", "Our DFT code, HSE06 single point with band energies (8 atoms, 80 k-points, bands at 1 k-point): 86 s on 16 vCPUs (AMD EPYC).", "Our DFT code, r²SCAN single point with band energies (8 atoms, 108 k-points, bands at 4 k-points): 17 s on 4 vCPUs (AMD EPYC).", "Our DFT code, r²SCAN DFPT Γ-point phonons, permittivity and Born charges with their ground state (8 atoms, 200 k-points, further k-points of its own for the field's response): 2.0 min on 16 vCPUs (AMD EPYC).", "pydefect, finite-size charge corrections, 15 runs: 2 to 4 s each on 4 vCPUs (AMD EPYC), summing to 37 s.", "Its runs, timed or not, include those on the perfect crystal, and any on an element, but not those behind its hull of competing phases."]}}